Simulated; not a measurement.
{"formula": "NaNp2F8", "space_group": "P-1", "property": "Mössbauer parameters", "of": {"nucleus": "237Np"}, "method": {"name": "r²SCAN", "program": "dft", "known_error": "In our tests its isomer shifts missed 6 measured ones by 6 mm/s on average, of a range of 92."}, "notes": ["The parameters are for atoms at rest. They are calculated with harder PAW data than usual. Velocities are for the γ ray of 59.54 keV. They are calculated without the U, on the structure and in the magnetic order that r²SCAN+U gave. The coupling is eQVzz, for the ground level's tabulated quadrupole moment Q of +3886 mb (Stone, IAEA, INDC(NDS)-0833, 2021).", "The isomer shift is against NpAl₂, from the density at the nucleus by a straight line that is fitted to the measured shifts of 6 sites. So few sites, of which only one is in a metal, make the known error itself unsure. The one of Np(VI) was missed by 16 mm/s when it was left out of the fit. We haven't compared this nucleus's calculated couplings with measured ones.", "Spin–orbit coupling is left out, which can move the gradients at and beside Np. In our tests it moved some heavy elements' by next to nothing, and Bi's in Bi₂Se₃ by over half.", "The gradients are those of the magnetic state, whose order, uneven filling of the orbitals or slight distortion can give a site a gradient or an asymmetry that the structure's symmetry forbids.", "The remaining notes are on the crystal's structure and ground state.", "The ground state's moments on neptunium are the spins alone, without the orbital moments that spin–orbit coupling brings. The real moments on neptunium, and their order, may be quite different, or they may vanish.", "r²SCAN+U can choose the wrong magnetic order, or give one to a crystal that really has none."], "caution": "The crystal's structure or ground state is in some doubt; see the notes after the results.", "values": {"sites": {"Np": {"isomer_shift_mm_per_s": 16, "quadrupole_coupling_mm_per_s": null}}}, "structure": {"cell": {"a": 4.124, "b": 6.486, "c": 6.637, "alpha": 67.78, "beta": 72.36, "gamma": 77.01}, "sites": [["Na", "1a", 0, 0, 0], ["Np", "2i", 0.4076, 0.3223, 0.3217], ["F", "2i", 0.0037, 0.2007, 0.2258], ["F", "2i", 0.1938, 0.5084, 0.6028], ["F", "2i", 0.3872, 0.6753, 0.0624], ["F", "2i", 0.4469, 0.0657, 0.6665]], "relaxed_in": "r²SCAN+U (U = 1 eV on Np)", "starting_structure": "a calculated one from the Alexandria database"}, "ground_state": {"method": "r²SCAN+U", "program": "dft", "energy_above_hull_meV_per_atom": 40, "magnetic_order": "ferromagnetic", "kind_of_order_is_decided_in_this_method": false}, "notes_on_the_results": {"notes": ["At Np the calculation gives a quadrupole coupling eQVzz of +41.57 mm/s, from Vzz = +21.2 at 53° to its shortest bond (to F) and η = 0.41, with Vzz in 10²¹ V/m².", "No quadrupole coupling is given as a value, since the f shell may be partly filled, and this calculation can't be relied on for which of its orbitals are filled.", "No hyperfine field is given, since at Np it usually comes mostly from the 5f electrons' orbital moment, which needs spin–orbit coupling.", "The remaining notes are on the crystal's structure and ground state.", "The crystal's relaxation began in space group C2/m with 11 atoms in the primitive cell, and didn't keep that symmetry.", "The magnetic order is undecided, since the lowest states are too close to rank with confidence.", "The electrons with a U may settle in several states, and this is the lowest that a search found in this cell. An order of f orbitals can distort a crystal far more here than it really does.", "The ground state's Fermi level lies about 0.1 eV above a gap of about 0.8 eV, with 1 electron between them for every 11 atoms, and about 0.1 eV below a gap of about 1.6 eV, with 1 hole between them for every 11 atoms.", "The crystal comes out as a metal with its U, which suits insulators: a U favours moments, and an order of charges or orbitals that would open a gap can be missed."]}, "run_times": {"this_property": ["r²SCAN single point (11 atoms, 72 k-points, spin-polarised): 74 s on 4 vCPUs (Intel Xeon).", "r²SCAN single point (11 atoms, 640 k-points, spin-polarised): 2.7 min on 16 vCPUs (Intel Xeon).", "r²SCAN single point with electric field gradients, 2 runs (11 atoms, spin-polarised, 800 eV cutoff): 2.3 min (640 k-points) and 4.3 min (1,300 k-points) on 16 vCPUs (AMD EPYC).", "Together these used 2.5 vCPU-hours."]}}